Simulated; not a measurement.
{"formula": "CoO2", "space_group": "Pbcn", "property": "a calculation that gave no result", "of": {"calculation": "a sum over the Fermi surface"}, "method": {"name": "a sum over the Fermi surface, for the crystal as relaxed in r²SCAN+U (U = 2.3 eV on Co)", "program": "dft"}, "notes": ["The remaining notes are on the crystal's structure and ground state.", "r²SCAN+U can choose the wrong magnetic order, or give one to a crystal that really has none."], "caution": "The crystal's structure or ground state is in some doubt; see the notes after the results.", "structure": {"cell": {"a": 3.988, "b": 5.282, "c": 4.797}, "sites": [["Co", "4c", 0, 0.1386, 0.25], ["O", "8d", 0.2492, 0.1105, 0.5767]], "relaxed_in": "r²SCAN+U (U = 2.3 eV on Co)", "starting_structure": "a calculated one from the Open Quantum Materials Database"}, "ground_state": {"method": "r²SCAN+U", "program": "dft", "energy_above_hull_meV_per_atom": 140, "magnetic_order": "ferromagnetic"}, "notes_on_the_results": {"notes": ["The sums over the Fermi surface didn't settle. Its pockets are too small for the densest k-meshes that were used.", "The remaining notes are on the crystal's structure and ground state.", "Another structure of this formula, one from our own calculations in space group Pnnm, lies 11 meV per atom below the crystal.", "The crystal comes out as a metal with its U, which suits insulators: a U favours moments, and an order of charges or orbitals that would open a gap can be missed."]}, "run_times": {"this_calculation": ["r²SCAN+U single point with band energies, 43 runs (12 atoms, 896 k-points, spin-polarised): from 15 s (bands at 617 k-points) to 2.3 min (bands at 661 k-points) on 16 vCPUs, summing to 26 min.", "BoltzTraP2, band interpolation and Boltzmann transport, 4 runs (12 atoms): from 4 s (4 bands, 140 irreducible k-points) to 27 s (5 bands, 2,268 irreducible k-points) on 4 vCPUs (AMD EPYC), summing to 42 s.", "BoltzTraP2, band interpolation and Boltzmann transport, 2 runs (12 atoms): 2.2 min (7 bands, 6,171 irreducible k-points) and 17 min (5 bands, 16,506 irreducible k-points) on 32 vCPUs.", "Together these used 17 vCPU-hours."]}}